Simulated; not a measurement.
{"formula": "NiTiO3", "space_group": "R3c", "property": "surface energy and band edges", "of": {"face": "(0 0 0 1)", "terminations": ["Ti, with 3 O at 0.84 Å beneath it as cut", "Ni, with 3 O at 0.90 Å beneath it as cut"]}, "method": {"name": "r²SCAN+U (U = 2.4 eV on Ni and 1.4 eV on Ti) on a slab", "program": "dft"}, "notes": ["The cut breaks 13.7 Ni–O (2.09 Å) and 13.7 Ti–O (2.14 Å) bonds per nm², for the two new faces together.", "The slab's two sides differ, so its energy and stress are their means, and any pair of numbers is in the order of the terminations.", "With a U, the d or f electrons at a face may have several states, and no other was sought.", "The slab is bare and stoichiometric. A learned potential (PET-OMat) chose its cut.", "The remaining notes are on the crystal's structure and ground state.", "In our tests on oxides of divalent Mn or Ni, the gap in r²SCAN with a U was mostly too narrow, by up to 1.8 eV.", "r²SCAN+U can choose the wrong magnetic order, or give one to a crystal that really has none."], "caution": "Some of these results are doubtful; see the notes after them.", "values": {"mean_surface_energy_J_per_m2": null, "ionisation_energy_eV": null, "electron_affinity_eV": null}, "structure": {"cell": {"a": 5.035, "c": 13.815}, "sites": [["Ni", "6a", 0, 0, 0], ["Ti", "6a", 0, 0, 0.2076], ["O", "18b", 0.0374, 0.3465, 0.2683]], "relaxed_in": "r²SCAN+U (U = 2.4 eV on Ni and 1.4 eV on Ti)", "starting_structure": "a calculated one from the Alexandria database", "slab": {"atoms": 50, "thickness_A": 23.0, "surface_cell": {"a": 5.03, "b": 5.03, "gamma": 120.0}}}, "ground_state": {"method": "r²SCAN+U", "program": "dft", "energy_above_hull_meV_per_atom": 10, "magnetic_order": "antiferromagnetic"}, "notes_on_the_results": {"notes": ["As cut, the slab has an electric field inside, from a polar cut or from charge that passes between its sides, and it wasn't relaxed. Another termination of this face needn't have one. Such a field tilts a slab's levels, and makes its energy depend on its thickness. So its figures are unreliable, and none is given as a value.", "The remaining notes are on the crystal's structure and ground state.", "The crystal lies 10 meV per atom above another structure of this formula, a measured one (COD 9007389) in space group R-3."], "on_the_method": {"known_error": "None applies, since it gives no value."}}, "run_times": {"this_property": ["The learned potential PET-OMat, first guess at the structure, which DFT may not use (10 atoms): 12 s on 4 vCPUs (AMD EPYC).", "The learned potential PET-OMat, screening and relaxations of candidate slabs, 5 runs (at most 96 atoms): from 76 s (1 face) to 5.9 min (13 faces) on 16 vCPUs, summing to 13 min.", "r²SCAN+U relaxation in a fixed cell, 4 runs (9 k-points, spin-polarised, cell with vacuum): from 67 s (50 atoms, 6 steps) to 3.1 min (70 atoms, 8 steps) on 16 vCPUs, summing to 7.3 min.", "r²SCAN+U single point, 20 runs (spin-polarised): from 8 s (20 atoms, 81 k-points) to 16 min (50 atoms, 110 k-points, cell with vacuum) on 16 vCPUs, summing to 63 min.", "r²SCAN+U single point, 4 runs (10 atoms, spin-polarised): from 15 s (96 k-points) to 37 s (120 k-points) on 4 vCPUs, summing to 98 s.", "r²SCAN+U single point (120 atoms, 49 k-points, spin-polarised, cell with vacuum): 24 min on 32 vCPUs (Intel Xeon).", "r²SCAN+U single point with band energies, 2 runs (70 atoms, 12 k-points, bands at 29 k-points, spin-polarised, cell with vacuum): 5.7 to 5.8 min each on 16 vCPUs (Intel Xeon).", "r²SCAN+U single point with band energies (10 atoms, 4×4×4 k-mesh, bands at 1 k-point, spin-polarised): 8 s on 4 vCPUs (Intel Xeon).", "HSE06 single point with band energies (10 atoms, 4×4×4 k-mesh, bands at 7 k-points, spin-polarised): 29 s on 16 vCPUs (AMD EPYC).", "HSE06 single point, 2 runs (50 atoms, 6 k-points, spin-polarised, cell with vacuum): 3.9 to 4.2 min each on 16 vCPUs.", "Together these used 40 vCPU-hours.", "These runs were for 7 cuts of its faces together."]}}